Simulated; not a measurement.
{"formula": "SrIn2Ge2", "space_group": "P-3m1", "property": "plasma frequency and Fermi velocity", "method": {"name": "r²SCAN", "program": "The DFT code and BoltzTraP2 26.3.1", "known_error": "In our tests on 28 metals, its plasma frequencies missed the measured ones by 13% in the median and were mostly too high, most of all in the magnets Fe and FeSn, at 1.7 and 2.6 times the measured."}, "notes": ["BoltzTraP2 interpolated the bands from 10456 irreducible k-points. The sums over the Fermi surface are at 300 K, without spin–orbit coupling. The plasma frequency is Drude's, unscreened. All electrons are taken to have one mean free path λ, which isn't calculated. Correlations that make electrons heavier are left out."], "values": {"plasma_frequency_eV": 1.51, "rms_fermi_velocity_1e5_m_per_s": 5.49, "resistivity_times_mean_free_path_1e-16_ohm_m2": 132, "lowest_plasma_frequency_eV": 1.08, "highest_plasma_frequency_eV": 1.68, "resistivity_times_mean_free_path_along_best_axis_1e-16_ohm_m2": 115, "resistivity_times_mean_free_path_along_worst_axis_1e-16_ohm_m2": 187}, "structure": {"cell": {"a": 4.497, "c": 7.634}, "sites": [["Sr", "1a", 0, 0, 0], ["In", "2d", "1/3", "2/3", 0.3637], ["Ge", "2d", "1/3", "2/3", 0.7466]], "relaxed_in": "r²SCAN", "starting_structure": "a calculated one from the Alexandria database"}, "ground_state": {"method": "r²SCAN", "program": "dft", "energy_above_hull_meV_per_atom": 0, "magnetic_order": "none"}, "notes_on_the_results": {"notes": ["The plasma frequency is 1.68 eV in the ab plane and 1.08 along c, with a root mean square of 1.51. On their own k-mesh, these sums have 0.078 states per eV and atom at the Fermi level.", "The resistivity times λ is 115 × 10⁻¹⁶ Ω m² in the ab plane and 187 along c, with a harmonic mean of 132."]}, "run_times": {"this_property": ["r²SCAN single point with band energies, 2 runs (5 atoms, 375 k-points): 11 s (bands at 76 k-points) and 28 s (bands at 202 k-points) on 4 vCPUs (AMD EPYC).", "r²SCAN single point with band energies, 11 runs (5 atoms, 375 k-points): from 8 s (bands at 320 k-points) to 35 s (bands at 3,486 k-points) on 16 vCPUs (AMD EPYC), summing to 3.7 min.", "BoltzTraP2, band interpolation and Boltzmann transport, 4 runs (5 atoms): from 5 s (4 bands, 415 irreducible k-points) to 11 s (4 bands, 1,325 irreducible k-points) on 4 vCPUs (Intel Xeon), summing to 30 s.", "BoltzTraP2, band interpolation and Boltzmann transport, 2 runs (5 atoms, 4 bands): 49 s (3,773 irreducible k-points) and 10 min (10,456 irreducible k-points) on 32 vCPUs (AMD EPYC).", "Together these used 7.0 vCPU-hours."]}}